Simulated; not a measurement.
{"film": "amorphous In–Ga–Zn oxide (In:Ga:Zn = 2:1:1)", "defect": "one H in an oxygen vacancy", "method": "Plane-wave PAW DFT in VASP 6.6.1, with the potentials In_d, Ga_d_GW, Zn, O and H, at 450 eV, in a periodic amorphous cell of about 72 metal atoms, made self-consistent at the one k-point (¼, ¼, ¼). Each run begins with a rough one in PBEsol, which in a charged cell gives a BRMIX warning, as it starts from neutral atoms. Every run is a single point at a structure that r²SCAN relaxed in our DFT code, in a cell that a learned potential had quenched. A defect's structure is a minimum from a search about one site. It needn't be the lowest there, nor its charge the stable one. The cell has one defect for about 100 O, and a uniform background cancels any charge. Its O are matched to the perfect film's by the least movement, which also names any vacant site, and a distance from the defect is from the nearest of that site and its H. r²SCAN and LAK are meta-GGAs, and HSE06 is a screened hybrid. A quadrupole coupling, as NMR sees it, is C_Q = eQV_zz/h, where V_zz is the largest principal value in size of the electric field gradient at the nucleus, with the atoms at rest and no spin. η is that tensor's asymmetry, from 0 to 1, and near 1 the sign of C_Q means little. Q is 2.85783 for ²H, −25.58 for ¹⁷O, 772 for ¹¹⁵In, 107 for ⁷¹Ga and 122 for ⁶⁷Zn, in mb (Pyykkö, Mol. Phys. 116, 1328, 2018), the last good to 8%. The cores are frozen, so their polarisation is left out. The atoms described are any H, any hydroxyl's O, the nearest metal to any H on metal and, where electrons are trapped, the nearby metal or pair of metals whose spheres gain most s electrons in r²SCAN. Beside an H, those must also match the metals that hold the electrons in our DFT code. If that leaves no O or no metal, the most changed one is added, which is that within 4 Å whose 1s level the defect moves most, up or down. In, Ga and Zn count as bonded to O within 2.65, 2.35 and 2.5 Å, and to H within 2.45, 2.2 and 2.25, and H to O within 1.3.", "film's_making": "The film is modelled by 8 cubic, periodic and stoichiometric cells of 171 atoms, with no surface and no hydrogen of their own. A learned potential cooled each from a melt, at 10 K/ps from 1,900 to 700 K, at no pressure. r²SCAN relaxed the cells to zero pressure, though a cube keeps a shear stress of about 1 GPa, and aged them: it put a vacancy (neutral, and +2) or a proton at each O, or a hydride beside each metal atom, relaxed, undid that and relaxed again, and kept any form that was over 0.04 eV lower with no O–O or metal–metal bond. A wider search can still find lower ones. A sputtered or ALD film isn't made so, and its structure may differ.", "known_errors": "Against PySCF's r²SCAN with all electrons in 11 small molecules, the gradients at In, Ga and Zn were on average 10 to 12% too small with the usual potentials, and 2 to 4% with semicore ones, which free the next s and p shells. With either they were about 4% too small at O, and 3% too large at H. In four cells of amorphous InGaZnO₄, semicore potentials raised In's by 10%, Ga's by 9% and Zn's by 4%. No value here is corrected for that. In five defects' cells with the usual potentials, a cutoff of 600 eV or four k-points moved an element's in r²SCAN by under 1% on average. No larger cell was tried, and no second code has repeated a film.", "lab_check": "Against seven measured couplings of Zn, Ga and O in crystalline oxides and hydroxides, r²SCAN's median miss was 20%, which misses our bar of 15%, LAK's 20% and HSE06's 18%. r²SCAN's were 20 to 26% too small at three Ga, 43% at the one Zn, and up to 17% too large at three O. With semicore potentials, which we tried afterwards, its median miss was 18%. We found none at In or H, or in a film.", "series": "Quadrupole couplings: single H atoms in oxygen vacancies in amorphous In–Ga–Zn oxide (In:Ga:Zn = 2:1:1)", "cell": {"name": "cell 5, site 146, from a later search", "atoms_with_no_defect": "In36 Ga18 Zn18 O99", "side_Å": 13.19, "film's_density_g/cm³": 6.1}, "charge": "−1", "hydrogen_is": "H on metal", "metals_about_the_vacant_site_in_the_perfect_film": "InGaZn", "atoms_within_4_Å_of_the_defect_or_described_below,_by_their_numbers_in_this_cell,_xyz_in_Å": "the vacant site: -0.68 -0.34 -1.66; H 170: 0.00 0.00 0.00; Ga 42: -1.55 -1.37 -1.09; Zn 54: 1.34 -0.07 -0.99; In 11: -1.38 1.10 -2.39; In 14: 0.19 -0.91 1.75; O 152: 2.22 0.08 0.98; O 153: -1.14 -2.11 0.61; O 161: 0.88 1.73 -1.84; O 154: -0.07 1.09 2.39; O 98: 1.24 -2.25 -1.10; O 147: -1.55 -3.06 -2.09; O 104: -1.49 2.38 -0.67; O 135: -3.45 -1.34 -0.94; In 7: -1.78 2.08 1.39; In 1: 1.84 1.93 1.95; O 75: -3.15 0.50 -3.73; O 113: -0.40 1.79 -4.26; O 96: -2.98 0.33 1.60; In 20: 0.37 3.44 -0.56; O 164: 2.98 -0.49 -1.94; O 86: 1.57 -2.58 1.97; In 32: 0.37 -3.71 -2.41; Ga 50: 1.71 -3.30 0.33; O 119: 1.54 -0.85 -4.63; In 29: -4.40 -0.84 -2.76; O 143: -0.42 3.72 1.39", "about_this_form": ["In r²SCAN this form's highest filled level lies over the conduction edge or within 0.3 eV of it, so in a larger cell the band may take its electrons.", "Its H is bonded as at charge +1, and metals nearby trap the two further electrons. Except in Ga-rich films with no In, such forms nearly always lie over their site's form at +1 in HSE06, even with the Fermi level at the conduction edge."], "nuclei": [{"nucleus": "²H of atom 170", "is": "an H on metal", "neighbours_(and_how_many_O_each_metal_has)": "Zn at 1.66 Å (4 O), In at 1.98 Å (5 O); nearest O at 2.42 and 2.48 Å", "C_Q_MHz": {"r²SCAN": 0.044, "LAK": 0.045, "HSE06": 0.046}, "η": {"r²SCAN": 0.49, "LAK": 0.48, "HSE06": 0.47}}, {"nucleus": "¹⁷O of atom 153", "is": "the most changed O within 4 Å", "neighbours_(and_how_many_O_each_metal_has)": "Ga at 1.90 Å (3 O), Zn at 1.91 Å (4 O), In at 2.12 Å (5 O)", "from_the_defect_Å": 2.48, "in_the_perfect_film": "Ga at 1.83 Å (4 O), Zn at 1.94 Å (4 O), In at 2.08 Å (5 O)", "moved_from_there_Å": 0.2, "in_the_perfect_film_in_r²SCAN": {"C_Q_MHz": 5.31, "η": 0.32}, "C_Q_MHz": {"r²SCAN": 4.66, "LAK": 4.31, "HSE06": 4.87}, "η": {"r²SCAN": 0.62, "LAK": 0.66, "HSE06": 0.6}}, {"nucleus": "⁶⁷Zn of atom 54", "is": "the nearest metal to an H on metal", "neighbours": "O at 1.94, 2.05, 2.16 and 2.19 Å; H at 1.66 Å; nearest metal In at 3.09 Å", "from_the_defect_Å": 1.66, "in_the_perfect_film": "O at 1.93, 1.94, 2.10, 2.17 and 2.21 Å; nearest metal Ga at 3.21 Å", "moved_from_there_Å": 0.32, "in_the_perfect_film_in_r²SCAN": {"C_Q_MHz": -25.9, "η": 0.68}, "C_Q_MHz": {"r²SCAN": -27.6, "LAK": -28.5, "HSE06": -28.8}, "η": {"r²SCAN": 0.89, "LAK": 0.89, "HSE06": 0.85}}, {"nucleus": "¹¹⁵In of atom 11", "is": "a metal with a share of the trapped electrons", "neighbours": "O at 2.15, 2.22, 2.30, 2.41 and 2.50 Å; nearest metal Ga at 2.80 Å", "from_the_defect_Å": 1.76, "in_the_perfect_film": "O at 2.08, 2.09, 2.15, 2.21, 2.27 and 2.37 Å; nearest metal Ga at 3.04 Å", "moved_from_there_Å": 0.36, "s_electrons_gained_in_r²SCAN": 0.11, "in_the_perfect_film_in_r²SCAN": {"C_Q_MHz": 179, "η": 0.62}, "C_Q_MHz": {"r²SCAN": 204, "LAK": 209, "HSE06": 219}, "η": {"r²SCAN": 0.31, "LAK": 0.38, "HSE06": 0.36}}, {"nucleus": "⁷¹Ga of atom 42", "is": "a metal with a share of the trapped electrons", "neighbours": "O at 1.90, 1.91 and 1.96 Å; nearest metal In at 2.80 Å", "from_the_defect_Å": 1.46, "in_the_perfect_film": "O at 1.79, 1.83, 1.85 and 1.89 Å; nearest metal Zn at 3.06 Å", "moved_from_there_Å": 0.37, "s_electrons_gained_in_r²SCAN": 0.09, "in_the_perfect_film_in_r²SCAN": {"C_Q_MHz": 13.6, "η": 0.97}, "C_Q_MHz": {"r²SCAN": -20.8, "LAK": -22.4, "HSE06": -21.9}, "η": {"r²SCAN": 0.51, "LAK": 0.47, "HSE06": 0.5}}], "other_atoms_within_4_Å": {"columns": "the atom (and its neighbours), its distance from the defect in Å, C_Q in MHz in the perfect film in r²SCAN, the same here in r²SCAN, LAK and HSE06, and η here in r²SCAN", "rows": ["In 14 (5 O and 1 H, was 5 O) 1.98 -215 212 211 225 0.47", "O 152 (In3Zn) 2.43 3.02 -3.28 -3.11 -3.57 0.91", "O 161 (In2GaZn) 2.60 3.19 3.32 3.21 3.41 0.77", "O 154 (In3) 2.63 4.13 3.81 3.49 4.11 0.60", "O 98 (In2GaZn) 2.77 2.87 3.05 2.93 3.09 0.80", "O 147 (InGa2) 2.88 4.85 5.16 4.75 5.44 0.40", "O 104 (In3) 2.89 4.42 4.61 4.27 4.89 0.09", "O 135 (In2GaZn) 3.03 -1.76 -0.59 -0.51 -0.68 0.81", "In 7 (5 O) 3.07 158 -143 -142 -151 0.93", "In 1 (5 O) 3.30 236 243 242 256 0.23", "O 75 (In2Ga) 3.33 5.10 4.38 3.95 4.52 0.68", "O 113 (In2GaZn) 3.38 1.90 1.42 1.20 1.55 0.78", "O 96 (In3) 3.39 5.52 5.50 5.18 5.73 0.07", "In 20 (5 O) 3.51 159 176 175 188 0.81", "O 164 (In2Zn) 3.59 4.52 4.96 4.68 5.16 0.38", "O 86 (In2Ga) 3.60 4.76 5.02 4.70 5.23 0.50", "In 32 (5 O) 3.61 294 308 303 322 0.62", "Ga 50 (4 O) 3.73 -14.5 -16.2 -16.2 -16.9 0.55", "O 119 (InGaZn) 3.74 4.40 4.26 3.92 4.46 0.44", "In 29 (6 O) 3.91 -100 -106 -105 -111 0.61", "O 143 (In2Ga) 3.99 5.01 5.17 4.84 5.35 0.52"]}, "run_times": ["r²SCAN ground state, with core levels and field gradients, in VASP, 2 runs (171 atoms): 512 to 950 s each on 16 vCPUs (AMD EPYC, Intel Xeon).", "LAK ground state, with core levels and field gradients, in VASP (171 atoms): 841 s on 16 vCPUs (AMD EPYC).", "HSE06 ground state, with core levels and field gradients, in VASP (171 atoms): 2,265 s on 16 vCPUs (Intel Xeon)."]}